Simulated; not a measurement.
{"formula": "CaAu6Ge2", "space_group": "P4/mmm", "property": "plasma frequency and Fermi velocity", "method": {"name": "r²SCAN", "program": "The DFT code and BoltzTraP2 26.3.1", "known_error": "In our tests on 28 metals, its plasma frequencies missed the measured ones by 13% in the median and were mostly too high, most of all in the magnets Fe and FeSn, at 1.7 and 2.6 times the measured."}, "notes": ["BoltzTraP2 interpolated the bands from 752 irreducible k-points. The sums over the Fermi surface are at 300 K, without spin–orbit coupling. The plasma frequency is Drude's, unscreened. All electrons are taken to have one mean free path λ, which isn't calculated. Correlations that make electrons heavier are left out."], "values": {"plasma_frequency_eV": 5.63, "rms_fermi_velocity_1e5_m_per_s": 8.74, "resistivity_times_mean_free_path_1e-16_ohm_m2": 14.2, "lowest_plasma_frequency_eV": 5.11, "highest_plasma_frequency_eV": 5.88, "resistivity_times_mean_free_path_along_best_axis_1e-16_ohm_m2": 13.3, "resistivity_times_mean_free_path_along_worst_axis_1e-16_ohm_m2": 16.5}, "structure": {"cell": {"a": 4.482, "c": 8.595}, "sites": [["Ca", "1a", 0, 0, 0], ["Au", "1b", 0, 0, 0.5], ["Au", "1d", 0.5, 0.5, 0.5], ["Au", "4i", 0, 0.5, 0.2837], ["Ge", "2h", 0.5, 0.5, 0.1424]], "relaxed_in": "r²SCAN", "starting_structure": "a calculated one from the Alexandria database"}, "ground_state": {"method": "r²SCAN", "program": "dft", "energy_above_hull_meV_per_atom": 46, "magnetic_order": "none"}, "notes_on_the_results": {"notes": ["The plasma frequency is 5.88 eV in the ab plane and 5.11 along c, with a root mean square of 5.63. On their own k-mesh, these sums have 0.31 states per eV and atom at the Fermi level.", "The resistivity times λ is 13.3 × 10⁻¹⁶ Ω m² in the ab plane and 16.5 along c, with a harmonic mean of 14.2."]}, "run_times": {"this_property": ["r²SCAN single point with band energies (9 atoms, 294 k-points, bands at 56 k-points): 17 s on 4 vCPUs (AMD EPYC).", "r²SCAN single point with band energies, 6 runs (9 atoms, 294 k-points): from 11 s (bands at 126 k-points) to 23 s (bands at 320 k-points) on 16 vCPUs (AMD EPYC), summing to 1.8 min.", "BoltzTraP2, band interpolation and Boltzmann transport, 4 runs (9 atoms, 5 bands): from 12 s (126 irreducible k-points) to 15 s (56 irreducible k-points) on 4 vCPUs (AMD EPYC), summing to 54 s.", "Together these used 33 vCPU-minutes."]}}